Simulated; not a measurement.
{"material": "amorphous Hf₀.₉Sc₀.₁O₁.₉₅ on GaP", "family": "amorphous insulators on silicon, germanium and other cubic channels", "design": {"channel": "GaP", "host": "Hf", "guest": "Sc", "share": 0.1, "nitrogen": 0}, "what": "one cell of amorphous Hf₀.₉Sc₀.₁O₁.₉₅", "formula": "Hf32Sc4O70", "method": "Quenched from the melt with the learned potential PET-MAD, which also gave the vibrations, and relaxed with its cell in r²SCAN (our DFT code). The gap with vibrations is from one snapshot, so its difference from the gap at rest is noisy. A gap is at Γ. It passes over one filled level for every 20 anions, and up to as many empty ones that are spread over fewer than ten atoms. The optical permittivity is from r²SCAN in VASP.", "check_against_measurements": {"summary": "This method failed its check, against internal photoemission from one group on 12 channels and photoemission from seven groups on silicon. Between channels, a change in the insulator's conduction edge over the channel's valence edge was 0.68 eV off (root mean square), where 0.5 was allowed and predicting no change gives 0.70. A change of insulator was 0.69 eV off for electrons, against 0.64, and 0.87 for holes, against 0.92. Without silica, both were about twice as far off as predicting no change. Against internal photoemission, the conduction edges of insulators other than silica lay 0.5 eV too low on silicon, on average, and 0.5 eV too high on germanium. Barriers for holes were 0.7 eV too high on average, and Al₂O₃'s and HfO₂'s on silicon 0.9 to 2.3 eV too high. Nine of the alloy channels weren't compared, SiGe among them. The channel's gap, which the barrier for electrons subtracts, is unchecked, as are the density, the permittivity and the bonds.", "properties": {}}, "caveats": ["By our own rule, a cell is partly crystallised if its cations' strongest Bragg peak is over half a perfect crystal's. Glassy ones have 0.15 to 0.4 of it, and some lie between.", "The hybrid's gaps of these glasses can miss those of real films by about 2 eV either way. Silica's is 9.9 eV against a measured 8.9 (Afanas'ev and Stesmans, 2000)."], "quench_ps": 13.8, "partly_crystallised": false, "density_g_cm3": 8.221, "optical_permittivity_zz": 3.975, "gap_ev": {"r2scan": 4.577, "hse06": 5.692, "dielectric_dependent_pbe0": 6.465, "dielectric_dependent_pbe0_with_vibrations": 6.257}, "cations": {"Hf": {"anions_around": 6.281, "median_bond_angstrom": 2.098}, "Sc": {"anions_around": 6.0, "median_bond_angstrom": 2.099}}, "largest_force_left_ev_angstrom": 0.038, "structure_from_learned_potential": {"lattice_angstrom": [[11.216, 0.0, 0.0], [0.0, 11.216, 0.0], [0.0, 0.0, 11.216]], "sites_fractional": [["O", 0.6188, 0.3981, 0.8732], ["Hf", 0.7708, 0.7567, 0.9051], ["Hf", 0.6539, 0.0639, 0.4927], ["Sc", 0.1097, 0.0865, 0.5523], ["Hf", 0.9393, 0.2206, 0.0682], ["Hf", 0.6012, 0.3282, 0.0731], ["O", 0.4295, 0.5111, 0.7024], ["O", 0.2895, 0.7883, 0.8541], ["O", 0.0615, 0.9276, 0.4482], ["O", 0.0502, 0.2781, 0.5023], ["O", 0.9796, 0.4216, 0.775], ["O", 0.5455, 0.1997, 0.1935], ["O", 0.8385, 0.0756, 0.0912], ["Hf", 0.124, 0.8673, 0.8229], ["O", 0.9525, 0.2645, 0.2339], ["Hf", 0.8056, 0.6091, 0.5613], ["Hf", 0.6381, 0.7659, 0.381], ["Hf", 0.8821, 0.0122, 0.7349], ["Hf", 0.5657, 0.5596, 0.8024], ["Hf", 0.337, 0.0827, 0.738], ["O", 0.5212, 0.7336, 0.746], ["O", 0.2234, 0.02, 0.8611], ["O", 0.6731, 0.058, 0.676], ["O", 0.9749, 0.6659, 0.5129], ["O", 0.1728, 0.5596, 0.9206], ["Hf", 0.2728, 0.4326, 0.188], ["Hf", 0.8839, 0.9261, 0.3876], ["O", 0.6955, 0.7657, 0.5581], ["O", 0.7832, 0.3087, 0.7398], ["Sc", 0.2098, 0.1543, 0.9886], ["O", 0.954, 0.7287, 0.1477], ["O", 0.8011, 0.8632, 0.0373], ["O", 0.4803, 0.2101, 0.7186], ["O", 0.0762, 0.0785, 0.091], ["O", 0.4083, 0.7668, 0.0848], ["Hf", 0.6174, 0.8758, 0.6968], ["O", 0.6142, 0.6785, 0.9494], ["Hf", 0.6464, 0.2068, 0.796], ["Hf", 0.4581, 0.8083, 0.9107], ["O", 0.4857, 0.0962, 0.3909], ["O", 0.7772, 0.0919, 0.8606], ["O", 0.4645, 0.7729, 0.3725], ["O", 0.8705, 0.4397, 0.5204], ["Hf", 0.2758, 0.6151, 0.7821], ["Hf", 0.729, 0.5287, 0.2534], ["O", 0.5297, 0.9324, 0.548], ["O", 0.8604, 0.606, 0.9365], ["O", 0.6718, 0.5005, 0.0833], ["O", 0.0365, 0.7725, 0.946], ["Hf", 0.031, 0.6098, 0.0262], ["O", 0.1449, 0.6, 0.1704], ["O", 0.3512, 0.3068, 0.2867], ["O", 0.2089, 0.3402, 0.0513], ["O", 0.1536, 0.418, 0.3307], ["O", 0.5537, 0.9612, 0.1109], ["O", 0.787, 0.3072, 0.01], ["O", 0.9714, 0.9669, 0.2447], ["Hf", 0.975, 0.9114, 0.0671], ["O", 0.6565, 0.2351, 0.4752], ["Hf", 0.3579, 0.3428, 0.6783], ["Hf", 0.5038, 0.5999, 0.0919], ["O", 0.6332, 0.3846, 0.2716], ["O", 0.692, 0.5849, 0.4247], ["O", 0.7995, 0.8419, 0.7483], ["Hf", 0.9343, 0.3198, 0.6389], ["O", 0.1578, 0.8578, 0.1441], ["O", 0.2486, 0.2119, 0.6102], ["O", 0.2975, 0.0888, 0.1383], ["O", 0.9793, 0.9715, 0.8863], ["O", 0.406, 0.3469, 0.5032], ["O", 0.2914, 0.7559, 0.5616], ["Hf", 0.1124, 0.778, 0.5518], ["Hf", 0.2797, 0.7473, 0.2223], ["Hf", 0.134, 0.3795, 0.8819], ["O", 0.9827, 0.1492, 0.6785], ["O", 0.8375, 0.0258, 0.5285], ["O", 0.4536, 0.9568, 0.7846], ["O", 0.6263, 0.6736, 0.2204], ["O", 0.214, 0.4477, 0.7252], ["O", 0.2828, 0.251, 0.8392], ["O", 0.4496, 0.423, 0.0838], ["O", 0.7384, 0.5712, 0.7299], ["O", 0.6307, 0.8923, 0.8885], ["O", 0.0507, 0.2248, 0.9217], ["Hf", 0.4504, 0.0499, 0.216], ["Hf", 0.8277, 0.4338, 0.8854], ["Hf", 0.3718, 0.8864, 0.4802], ["Sc", 0.238, 0.2886, 0.4314], ["O", 0.2685, 0.9907, 0.5975], ["O", 0.9832, 0.4317, 0.0024], ["O", 0.0431, 0.9165, 0.668], ["O", 0.9077, 0.5174, 0.2779], ["O", 0.3136, 0.9239, 0.3054], ["O", 0.8456, 0.7576, 0.3533], ["Hf", 0.1558, 0.0152, 0.2463], ["Hf", 0.5193, 0.2821, 0.3698], ["O", 0.3705, 0.5856, 0.2204], ["O", 0.6969, 0.9424, 0.3578], ["Hf", 0.6906, 0.0203, 0.0113], ["O", 0.1281, 0.7066, 0.72], ["Hf", 0.0036, 0.6667, 0.304], ["Sc", 0.9837, 0.3706, 0.3624], ["O", 0.161, 0.7266, 0.3681], ["O", 0.5879, 0.1733, 0.9635], ["O", 0.4183, 0.6048, 0.9141], ["O", 0.1811, 0.1265, 0.3828]]}, "structure_after_r2scan": {"lattice_angstrom": [[11.028, 0.175, 0.311], [0.175, 11.34, -0.096], [0.311, -0.096, 11.337]], "sites_fractional": [["O", 0.6224, 0.4069, 0.8796], ["Hf", 0.7689, 0.7569, 0.8923], ["Hf", 0.6609, 0.0662, 0.494], ["Sc", 0.1032, 0.0858, 0.5484], ["Hf", 0.9283, 0.2017, 0.0762], ["Hf", 0.606, 0.3269, 0.0756], ["O", 0.4348, 0.5104, 0.7025], ["O", 0.2866, 0.7867, 0.8632], ["O", 0.0719, 0.9194, 0.4376], ["O", 0.0439, 0.2664, 0.4995], ["O", 0.9806, 0.4114, 0.7839], ["O", 0.5714, 0.2002, 0.1978], ["O", 0.8244, 0.0619, 0.0921], ["Hf", 0.1243, 0.8688, 0.8182], ["O", 0.9448, 0.2562, 0.2362], ["Hf", 0.8082, 0.6125, 0.5488], ["Hf", 0.6408, 0.7657, 0.3799], ["Hf", 0.8777, 0.0091, 0.7322], ["Hf", 0.5714, 0.5589, 0.7968], ["Hf", 0.3341, 0.0909, 0.7388], ["O", 0.5206, 0.7348, 0.7513], ["O", 0.2134, 0.0208, 0.8549], ["O", 0.6758, 0.0598, 0.6763], ["O", 0.9833, 0.6629, 0.5125], ["O", 0.1737, 0.5563, 0.9262], ["Hf", 0.2722, 0.4291, 0.1862], ["Hf", 0.8902, 0.9118, 0.3932], ["O", 0.684, 0.7668, 0.5552], ["O", 0.7781, 0.3103, 0.7407], ["Sc", 0.2016, 0.1498, 0.9875], ["O", 0.9546, 0.7301, 0.1569], ["O", 0.7882, 0.8561, 0.0318], ["O", 0.4818, 0.2165, 0.7136], ["O", 0.0666, 0.0585, 0.0829], ["O", 0.4236, 0.7643, 0.0903], ["Hf", 0.6084, 0.8784, 0.6959], ["O", 0.6188, 0.6729, 0.9437], ["Hf", 0.6431, 0.2093, 0.7975], ["Hf", 0.4532, 0.8062, 0.9156], ["O", 0.4824, 0.1021, 0.3947], ["O", 0.7671, 0.0903, 0.8619], ["O", 0.4648, 0.7898, 0.3636], ["O", 0.8729, 0.4395, 0.5267], ["Hf", 0.2806, 0.6111, 0.7924], ["Hf", 0.7335, 0.5295, 0.2507], ["O", 0.5302, 0.9469, 0.5517], ["O", 0.8689, 0.6137, 0.9257], ["O", 0.6888, 0.496, 0.077], ["O", 0.0504, 0.7783, 0.956], ["Hf", 0.0277, 0.6138, 0.0283], ["O", 0.1276, 0.5673, 0.1687], ["O", 0.3587, 0.287, 0.2769], ["O", 0.2108, 0.3391, 0.0527], ["O", 0.1538, 0.406, 0.334], ["O", 0.528, 0.9807, 0.1087], ["O", 0.7888, 0.2965, 0.0088], ["O", 0.9613, 0.964, 0.2461], ["Hf", 0.9574, 0.9053, 0.0693], ["O", 0.6641, 0.2344, 0.4666], ["Hf", 0.359, 0.3461, 0.6679], ["Hf", 0.5108, 0.5968, 0.0881], ["O", 0.6268, 0.3969, 0.269], ["O", 0.6882, 0.585, 0.4215], ["O", 0.7941, 0.8436, 0.7376], ["Hf", 0.9336, 0.3209, 0.6447], ["O", 0.1752, 0.8455, 0.173], ["O", 0.2467, 0.2248, 0.6066], ["O", 0.2793, 0.0967, 0.1359], ["O", 0.9645, 0.9593, 0.8804], ["O", 0.4045, 0.3566, 0.4935], ["O", 0.2999, 0.7917, 0.537], ["Hf", 0.1238, 0.7741, 0.5438], ["Hf", 0.3149, 0.7602, 0.2475], ["Hf", 0.133, 0.3785, 0.8903], ["O", 0.9768, 0.1482, 0.6815], ["O", 0.8444, 0.0248, 0.5254], ["O", 0.4471, 0.9614, 0.7866], ["O", 0.6299, 0.6716, 0.2185], ["O", 0.2174, 0.4485, 0.7352], ["O", 0.2757, 0.2461, 0.8387], ["O", 0.4522, 0.4239, 0.0845], ["O", 0.7415, 0.5823, 0.7202], ["O", 0.6223, 0.8921, 0.8895], ["O", 0.0455, 0.2268, 0.9357], ["Hf", 0.4326, 0.0845, 0.2177], ["Hf", 0.8275, 0.4372, 0.9013], ["Hf", 0.3774, 0.9288, 0.4706], ["Sc", 0.239, 0.28, 0.4278], ["O", 0.2674, 0.0102, 0.5998], ["O", 0.9754, 0.4405, 0.0085], ["O", 0.0455, 0.9136, 0.6616], ["O", 0.9086, 0.5119, 0.2907], ["O", 0.3255, 0.9456, 0.2994], ["O", 0.8475, 0.7444, 0.3649], ["Hf", 0.1491, 0.0075, 0.243], ["Hf", 0.5286, 0.286, 0.3693], ["O", 0.3679, 0.5857, 0.2177], ["O", 0.7043, 0.9379, 0.3637], ["Hf", 0.6754, 0.0192, 0.0097], ["O", 0.1487, 0.7085, 0.7117], ["Hf", 0.0187, 0.6518, 0.3012], ["Sc", 0.9788, 0.3614, 0.3655], ["O", 0.1747, 0.7037, 0.3676], ["O", 0.5762, 0.1813, 0.9644], ["O", 0.4203, 0.6047, 0.9178], ["O", 0.1839, 0.1184, 0.3824]]}, "run_times": ["r²SCAN and HSE06 on the channel's crystal in our DFT code (8 atoms): 15 s on 16 vCPUs (AMD EPYC).", "melt, quench and vibrations of the glass with PET-MAD, 6 runs (106 atoms): 2,211 to 2,326 s each on 4 vCPUs (AMD EPYC).", "r²SCAN relaxation of the glass in our DFT code, 6 runs (106 atoms): 157 to 809 s each on 16 vCPUs (AMD EPYC, Intel Xeon).", "levels of the glass in our DFT code, once with HSE06 and twice with dielectric-dependent PBE0, 6 runs (106 atoms): 526 to 819 s each on 16 vCPUs (AMD EPYC, Intel Xeon).", "melt and quench of the insulator on the channel with PET-MAD, 10 runs (218 atoms): 744 to 1,340 s each on 16 vCPUs (AMD EPYC, Intel Xeon).", "r²SCAN relaxation of the stack in our DFT code, 10 runs (218 atoms): 202 to 871 s each on 16 vCPUs (AMD EPYC, Intel Xeon)."]}